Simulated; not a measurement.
{"material": "BiScO₃/Ba₀.₅Pb₀.₅TiO₃ on Ba₀.₅Pb₀.₅TiO₃(001)", "family": "junctions of perovskite oxides", "design": {"substrate": "Ba0.5Pb0.5TiO3", "face": "001", "first": "BiScO3", "second": "Ba0.5Pb0.5TiO3"}, "junction": "BiScO₃/Ba₀.₅Pb₀.₅TiO₃ on Ba₀.₅Pb₀.₅TiO₃(001)", "structure": "perovskite", "substrate": "Ba₀.₅Pb₀.₅TiO₃", "face": "(001)", "method": {"program": "dft", "version": "0.2.0 for most permittivities and relaxations of superlattices", "settings": "PAW at 520 eV. Each layer is relaxed in r²SCAN as a strained bulk crystal. Its band edges are those of a dielectric-dependent hybrid, which is PBE0 with its share of exact exchange set once to the inverse of the layer's electronic permittivity in r²SCAN. r²SCAN adds the shifts from a finer k-mesh and from spin–orbit coupling. The potentials at the atoms of an r²SCAN superlattice line up the two layers, whose middles are held while the interfaces relax, and the barriers are the mean of its two interfaces'."}, "check_against_measurements": {"summary": "The barrier for holes was compared with five measured junctions (Schafranek et al., 2011; Treske et al., 2015; Baniecki et al., 2017; Kim et al., 2019; Hoffmann et al., 2026), which are too few for a verdict. Two of the five are photoemission values that their authors think 0.3 and 0.4 eV too small, and two more junctions were left out since laboratories disagree. Its mean error was 0.58 eV in a value, more than the measured values' mean size of 0.34 eV, and 0.43 eV in a change between two junctions, which beats predicting no change (0.73 eV) only through one of the five. Two barriers calculated as 1.1 eV were measured as 0.16 and 0.30 eV, and one calculated as −0.54 eV as 0.15 eV. HSE06, which hadn't been chosen beforehand, did better on the same five, with 0.37 eV in a value and 0.16 eV in a change. The barrier for electrons did worse than predicting no change, with a mean error of 1.2 eV on six junctions, whose values were derived from valence offsets and gaps, or from tunnelling fits that their authors call underestimates (Kim et al., 2017 and 2019; Cho et al., 2021). Alloys and the gaps are unchecked.", "properties": {"barrier for holes": {"bar": "missed, with too few cases, an error in a change of 0.43 eV, against a bar of 0.35 and 0.73 for predicting no change, and an error in a value of 0.58 eV, against a bar of 0.17", "least_change_taken_as_resolved": "0.75 eV"}}, "failed": {"barrier for electrons": "an error in a change of 0.83 eV, against a bar of 0.13 and 0.27 for predicting no change"}}, "warnings": "An alloy is one small ordered cell, the interfaces are undoped, and the atoms don't vibrate. Whether a layer could be grown, or would relax its strain, separate or take another structure, is untested. Each bulk layer keeps a centre of inversion, so a ferroelectric is calculated unpolarised. The superlattice's free planes can polarise. In five junctions with a titanate, barring their moves in the plane changed the r²SCAN line-up by up to 0.05 eV. Relaxed in the DFT code's r²SCAN, eleven alloys' lattice constants lay from 0.1% below to 0.8% above the interpolated ones, so an alloy's strains can be out by that much. Two B cations in equal amounts are in rock-salt order, whose gap may be far from a random alloy's. The layers share an AO plane at one interface and a BO₂ plane at the other, and the barriers are the mean of the two. Those planes leave no charge even where the cations' valences differ, so any electron gas is left out.", "definitions": "The barrier for electrons is the second layer's conduction edge less the first's, and that for holes is the first's valence edge less the second's. Of the four methods, the last is the result, and the only one that the check against measurements speaks of. The substrate only sets the lattice in the plane. Strain is positive under tension, against a lattice that in an alloy is interpolated linearly between calculated ones.", "barriers_from_the_first_layer_into_the_second_eV": {"r²SCAN": {"electrons": -1.684, "holes": 0.223}, "HSE06": {"electrons": -1.511, "holes": 0.203}, "dielectric-dependent hybrid": {"electrons": -1.588, "holes": 0.117}, "that hybrid with spin–orbit coupling": {"electrons": -1.09, "holes": 0.075}}, "calculated_alignment": "between straddling and staggered, as one barrier is under 0.1 eV", "layers": [{"material": "BiScO₃", "is_an_ordered_model_of_an_alloy": false, "strains_along_the_cell_vectors_in_the_plane_percent": [-1.6, -1.6], "principal_strains_in_the_plane_percent": [-1.6, -1.6], "strain_along_the_growth_percent": 1.31, "mean_bonds_A": {"Sc–O": 2.107}, "mean_B_O_B_angles_degrees": {"in the plane": 143.1, "across the plane": 144.7}, "electronic_permittivity_r2scan": 6.05, "share_of_exact_exchange": 0.165, "orbitals_of_the_edges_r2scan": {"valence": {"O 2p": 0.761, "Sc 3d": 0.027, "Bi 6s": 0.191, "Bi 6p": 0.011}, "conduction": {"O 2s": 0.131, "O 2p": 0.111, "Sc 3s": 0.006, "Sc 4s": 0.012, "Sc 3d": 0.232, "Bi 6p": 0.509}}, "gap_eV": {"r²SCAN": 3.308, "HSE06": 3.956, "dielectric-dependent hybrid": 4.057, "that hybrid with spin–orbit coupling": 3.568}, "structure_before_relaxing_A": {"symbols": ["O", "O", "O", "O", "O", "O", "O", "O", "O", "O", "O", "O", "Sc", "Sc", "Sc", "Sc", "Bi", "Bi", "Bi", "Bi"], "cell": [[5.606, 0.0, 0.0], [0.0, 5.606, 0.0], [0.0, 0.0, 8.135219]], "positions": [[1.26135, 1.54165, -0.203375], [4.06435, 1.26135, 0.203375], [1.54165, 4.34465, -0.203375], [4.34465, 4.06435, 0.203375], [0.280308, 0.0, 2.033805], [2.522692, 2.803, 2.033805], [1.26135, 1.54165, 4.270984], [4.06435, 1.26135, 3.864235], [1.54165, 4.34465, 4.270984], [4.34465, 4.06435, 3.864235], [-0.280308, 0.0, 6.101414], [3.083308, 2.803, 6.101414], [0.0, 0.0, 0.0], [2.803, 2.803, 0.0], [0.0, 0.0, 4.067609], [2.803, 2.803, 4.067609], [2.803, 0.0, 2.033805], [0.0, 2.803, 2.033805], [2.803, 0.0, 6.101414], [0.0, 2.803, 6.101414]]}, "structure_after_relaxing_A": {"symbols": ["O", "O", "O", "O", "O", "O", "O", "O", "O", "O", "O", "O", "Sc", "Sc", "Sc", "Sc", "Bi", "Bi", "Bi", "Bi"], "cell": [[5.606, 0.0, 0.0], [0.0, 5.606, 0.0], [0.0, 0.0, 8.162691]], "positions": [[1.05289, 1.730837, 7.707013], [3.85589, 1.072163, 0.455679], [1.75011, 4.533837, 7.707013], [4.55311, 3.875163, 0.455679], [0.628082, 0.161995, 2.040673], [2.174918, 2.964995, 2.040673], [1.05289, 1.730837, 4.537024], [3.85589, 1.072163, 3.625667], [1.75011, 4.533837, 4.537024], [4.55311, 3.875163, 3.625667], [4.977918, -0.161995, 6.122018], [3.431082, 2.641005, 6.122018], [0.0, -0.0, -0.0], [2.803, 2.803, -0.0], [-0.0, -0.0, 4.081346], [2.803, 2.803, 4.081346], [2.855316, -0.203576, 2.040673], [-0.052316, 2.599424, 2.040673], [2.750684, 0.203576, 6.122018], [0.052316, 3.006576, 6.122018]]}}, {"material": "Ba₀.₅Pb₀.₅TiO₃", "is_an_ordered_model_of_an_alloy": true, "strains_along_the_cell_vectors_in_the_plane_percent": [0.0, 0.0], "principal_strains_in_the_plane_percent": [0.0, 0.0], "strain_along_the_growth_percent": 0.01, "mean_bonds_A": {"Ti–O": 1.982}, "mean_B_O_B_angles_degrees": {"in the plane": 179.4, "across the plane": 179.9}, "electronic_permittivity_r2scan": 6.74, "share_of_exact_exchange": 0.148, "orbitals_of_the_edges_r2scan": {"valence": {"O 2p": 0.748, "Pb 6s": 0.251}, "conduction": {"Ti 3d": 0.998}}, "gap_eV": {"r²SCAN": 1.847, "HSE06": 2.648, "dielectric-dependent hybrid": 2.587, "that hybrid with spin–orbit coupling": 2.553}, "structure_before_relaxing_A": {"symbols": ["O", "O", "O", "O", "O", "O", "O", "O", "O", "O", "O", "O", "Ti", "Ti", "Ti", "Ti", "Ba", "Pb", "Ba", "Pb"], "cell": [[5.606, 0.0, 0.0], [0.0, 5.606, 0.0], [0.0, 0.0, 7.929]], "positions": [[1.26135, 1.54165, -0.198202], [4.06435, 1.26135, 0.198202], [1.54165, 4.34465, -0.198202], [4.34465, 4.06435, 0.198202], [0.280332, 0.0, 1.98225], [2.522668, 2.803, 1.98225], [1.26135, 1.54165, 4.162702], [4.06435, 1.26135, 3.766298], [1.54165, 4.34465, 4.162702], [4.34465, 4.06435, 3.766298], [-0.280332, 0.0, 5.94675], [3.083332, 2.803, 5.94675], [0.0, 0.0, 0.0], [2.803, 2.803, 0.0], [0.0, 0.0, 3.9645], [2.803, 2.803, 3.9645], [2.803, 0.0, 1.98225], [0.0, 2.803, 1.98225], [2.803, 0.0, 5.94675], [0.0, 2.803, 5.94675]]}, "structure_after_relaxing_A": {"symbols": ["O", "O", "O", "O", "O", "O", "O", "O", "O", "O", "O", "O", "Ti", "Ti", "Ti", "Ti", "Ba", "Pb", "Ba", "Pb"], "cell": [[5.606, 0.0, 0.0], [0.0, 5.606, 0.0], [0.0, 0.0, 7.929415]], "positions": [[1.393772, 1.409474, 7.927775], [4.212473, 1.409285, 0.001633], [1.393527, 4.196715, 7.927782], [4.212228, 4.196526, 0.00164], [0.00207, -0.000208, 1.982354], [2.800122, 2.803339, 1.982354], [1.393772, 1.409474, 3.966347], [4.212473, 1.409285, 3.963074], [1.393527, 4.196715, 3.96634], [4.212228, 4.196526, 3.963067], [5.60393, 0.000208, 5.947061], [2.805878, 2.802661, 5.947061], [-0.0, -0.0, 0.0], [2.803, 2.803, 0.0], [-0.0, -0.0, 3.964707], [2.803, 2.803, 3.964707], [2.803211, 1.5e-05, 1.982354], [0.0004, 2.803032, 1.982354], [2.802789, -1.5e-05, 5.947061], [-0.0004, 2.802968, 5.947061]]}}], "superlattice": {"thicknesses_A": {"Ba₀.₅Pb₀.₅TiO₃": 21.8, "BiScO₃": 26.5}, "atoms_held": [1, 3, 6, 8, 11, 14, 17, 20, 23, 26, 29, 31, 34, 36, 39, 42, 45, 48, 51, 53, 56, 59, 63, 66, 70, 73, 76, 79, 82, 85, 89, 92, 95, 98, 102, 105, 108, 111, 115, 118], "structure_before_relaxing_A": {"symbols": ["O", "O", "O", "O", "O", "O", "O", "O", "O", "O", "O", "O", "O", "O", "O", "O", "O", "O", "O", "O", "O", "O", "O", "O", "O", "O", "O", "O", "O", "O", "O", "O", "O", "Ti", "Ti", "Ti", "Ti", "Ti", "Ti", "Ti", "Ti", "Ti", "Ti", "Ti", "Ba", "Ba", "Ba", "Pb", "Pb", "Pb", "Ba", "Ba", "Pb", "Pb", "Pb", "O", "O", "O", "O", "O", "O", "O", "O", "O", "O", "O", "O", "O", "O", "O", "O", "O", "O", "O", "O", "O", "O", "O", "O", "O", "O", "O", "O", "O", "O", "O", "O", "O", "O", "O", "O", "O", "O", "O", "Sc", "Sc", "Sc", "Sc", "Sc", "Sc", "Sc", "Sc", "Sc", "Sc", "Sc", "Sc", "Sc", "Bi", "Bi", "Bi", "Bi", "Bi", "Bi", "Bi", "Bi", "Bi", "Bi", "Bi", "Bi", "Bi"], "cell": [[5.606, 0.0, 0.0], [0.0, 5.606, 0.0], [0.0, 0.0, 48.334637]], "positions": [[1.393772, 1.409474, 48.332997], [1.393772, 1.409474, 7.927775], [1.393772, 1.409474, 15.85719], [4.212473, 1.409285, 7.931048], [4.212473, 1.409285, 15.860463], [1.393527, 4.196715, 48.333004], [1.393527, 4.196715, 7.927782], [1.393527, 4.196715, 15.857197], [4.212228, 4.196526, 7.931055], [4.212228, 4.196526, 15.86047], [0.00207, 5.605792, 1.982354], [0.00207, 5.605792, 9.911769], [0.00207, 5.605792, 17.841184], [2.800122, 2.803339, 1.982354], [2.800122, 2.803339, 9.911769], [2.800122, 2.803339, 17.841184], [1.393772, 1.409474, 3.966347], [1.393772, 1.409474, 11.895762], [1.393772, 1.409474, 19.825177], [4.212473, 1.409285, 3.963074], [4.212473, 1.409285, 11.892489], [4.212473, 1.409285, 19.821904], [1.393527, 4.196715, 3.96634], [1.393527, 4.196715, 11.895755], [1.393527, 4.196715, 19.82517], [4.212228, 4.196526, 3.963067], [4.212228, 4.196526, 11.892482], [4.212228, 4.196526, 19.821897], [5.60393, 0.000208, 5.947061], [5.60393, 0.000208, 13.876476], [2.805878, 2.802661, 5.947061], [2.805878, 2.802661, 13.876476], [2.805878, 2.802661, 21.805891], [-0.0, -0.0, 0.0], [-0.0, -0.0, 7.929415], [-0.0, -0.0, 15.85883], [2.803, 2.803, 7.929415], [2.803, 2.803, 15.85883], [-0.0, -0.0, 3.964707], [-0.0, -0.0, 11.894122], [-0.0, -0.0, 19.823537], [2.803, 2.803, 3.964707], [2.803, 2.803, 11.894122], [2.803, 2.803, 19.823537], [2.803211, 1.5e-05, 1.982354], [2.803211, 1.5e-05, 9.911769], [2.803211, 1.5e-05, 17.841184], [0.0004, 2.803032, 1.982354], [0.0004, 2.803032, 9.911769], [0.0004, 2.803032, 17.841184], [2.802789, 5.605985, 5.947061], [2.802789, 5.605985, 13.876476], [5.6056, 2.802968, 5.947061], [5.6056, 2.802968, 13.876476], [5.6056, 2.802968, 21.805891], [1.05289, 1.730837, 23.390886], [1.05289, 1.730837, 31.553577], [1.05289, 1.730837, 39.716268], [3.85589, 1.072163, 24.302243], [3.85589, 1.072163, 32.464934], [3.85589, 1.072163, 40.627625], [3.85589, 1.072163, 0.455679], [1.75011, 4.533837, 23.390886], [1.75011, 4.533837, 31.553577], [1.75011, 4.533837, 39.716268], [4.55311, 3.875163, 24.302243], [4.55311, 3.875163, 32.464934], [4.55311, 3.875163, 40.627625], [4.55311, 3.875163, 0.455679], [0.628082, 0.161995, 25.887237], [0.628082, 0.161995, 34.049928], [0.628082, 0.161995, 42.212619], [2.174918, 2.964995, 25.887237], [2.174918, 2.964995, 34.049928], [2.174918, 2.964995, 42.212619], [1.05289, 1.730837, 28.383588], [1.05289, 1.730837, 36.546279], [1.05289, 1.730837, 44.70897], [3.85589, 1.072163, 27.472231], [3.85589, 1.072163, 35.634922], [3.85589, 1.072163, 43.797613], [1.75011, 4.533837, 28.383588], [1.75011, 4.533837, 36.546279], [1.75011, 4.533837, 44.70897], [4.55311, 3.875163, 27.472231], [4.55311, 3.875163, 35.634922], [4.55311, 3.875163, 43.797613], [4.977918, 5.444005, 21.805891], [4.977918, 5.444005, 29.968582], [4.977918, 5.444005, 38.131273], [4.977918, 5.444005, 46.293964], [3.431082, 2.641005, 29.968582], [3.431082, 2.641005, 38.131273], [3.431082, 2.641005, 46.293964], [-0.0, -0.0, 23.846564], [-0.0, -0.0, 32.009255], [-0.0, -0.0, 40.171946], [2.803, 2.803, 23.846564], [2.803, 2.803, 32.009255], [2.803, 2.803, 40.171946], [2.803, 2.803, -0.0], [-0.0, -0.0, 27.92791], [-0.0, -0.0, 36.090601], [-0.0, -0.0, 44.253292], [2.803, 2.803, 27.92791], [2.803, 2.803, 36.090601], [2.803, 2.803, 44.253292], [2.855316, 5.402424, 25.887237], [2.855316, 5.402424, 34.049928], [2.855316, 5.402424, 42.212619], [5.553684, 2.599424, 25.887237], [5.553684, 2.599424, 34.049928], [5.553684, 2.599424, 42.212619], [2.750684, 0.203576, 21.805891], [2.750684, 0.203576, 29.968582], [2.750684, 0.203576, 38.131273], [2.750684, 0.203576, 46.293964], [0.052316, 3.006576, 29.968582], [0.052316, 3.006576, 38.131273], [0.052316, 3.006576, 46.293964]]}, "structure_after_relaxing_A": {"symbols": ["O", "O", "O", "O", "O", "O", "O", "O", "O", "O", "O", "O", "O", "O", "O", "O", "O", "O", "O", "O", "O", "O", "O", "O", "O", "O", "O", "O", "O", "O", "O", "O", "O", "Ti", "Ti", "Ti", "Ti", "Ti", "Ti", "Ti", "Ti", "Ti", "Ti", "Ti", "Ba", "Ba", "Ba", "Pb", "Pb", "Pb", "Ba", "Ba", "Pb", "Pb", "Pb", "O", "O", "O", "O", "O", "O", "O", "O", "O", "O", "O", "O", "O", "O", "O", "O", "O", "O", "O", "O", "O", "O", "O", "O", "O", "O", "O", "O", "O", "O", "O", "O", "O", "O", "O", "O", "O", "O", "O", "Sc", "Sc", "Sc", "Sc", "Sc", "Sc", "Sc", "Sc", "Sc", "Sc", "Sc", "Sc", "Sc", "Bi", "Bi", "Bi", "Bi", "Bi", "Bi", "Bi", "Bi", "Bi", "Bi", "Bi", "Bi", "Bi"], "cell": [[5.606, 0.0, 0.0], [0.0, 5.606, 0.0], [0.0, 0.0, 48.334637]], "positions": [[1.230258, 1.475163, 47.95484], [1.393772, 1.409474, 7.927775], [1.330682, 1.395334, 15.850727], [4.212473, 1.409285, 7.931048], [4.15053, 1.407616, 15.872291], [1.597555, 4.453699, 47.894944], [1.393527, 4.196715, 7.927782], [1.326572, 4.192297, 15.838373], [4.212228, 4.196526, 7.931055], [4.146063, 4.192046, 15.863145], [0.088424, 5.52147, 1.94301], [0.00207, 5.605792, 9.911769], [0.009215, 5.567384, 17.843426], [2.818957, 2.814177, 2.032067], [2.800122, 2.803339, 9.911769], [2.644244, 2.80578, 17.835133], [1.433365, 1.358614, 3.991028], [1.393772, 1.409474, 11.895762], [1.294775, 1.397874, 19.865746], [4.244274, 1.345413, 3.941051], [4.212473, 1.409285, 11.892489], [4.128432, 1.378336, 19.745895], [1.43569, 4.166954, 4.008715], [1.393527, 4.196715, 11.895755], [1.342991, 4.207267, 19.904153], [4.268932, 4.154398, 3.928037], [4.212228, 4.196526, 11.892482], [4.14389, 4.178242, 19.784487], [5.589069, -0.055012, 5.946572], [5.60393, 0.000208, 13.876476], [2.894717, 2.800913, 5.961553], [2.805878, 2.802661, 13.876476], [2.835224, 2.580674, 21.769658], [-0.078612, 0.078777, -0.052716], [0.0, 0.0, 7.929415], [0.07915, -0.00354, 15.861551], [2.803, 2.803, 7.929415], [2.911023, 2.801465, 15.85058], [-0.044138, 0.074578, 3.965582], [0.0, 0.0, 11.894122], [0.08578, 0.008755, 19.817469], [2.685705, 2.834064, 3.949688], [2.803, 2.803, 11.894122], [2.954266, 2.823141, 19.809754], [2.761683, 0.009148, 1.971841], [2.803211, 1.5e-05, 9.911769], [2.836615, 0.000113, 17.852029], [-0.180483, 2.947489, 2.068561], [0.0004, 2.803032, 9.911769], [0.194188, 2.815762, 17.830222], [2.784655, 5.618693, 5.955854], [2.802789, 5.605985, 13.876476], [5.477765, 2.900105, 5.976369], [5.6056, 2.802968, 13.876476], [5.842491, 2.866268, 21.775641], [1.017747, 1.816422, 23.783876], [1.05289, 1.730837, 31.553577], [1.05126, 1.728644, 39.70564], [3.836124, 1.023428, 23.936631], [3.85589, 1.072163, 32.464934], [3.851688, 1.071884, 40.622683], [4.093387, 1.164093, 0.04799], [1.84713, 4.608211, 23.476509], [1.75011, 4.533837, 31.553577], [1.745145, 4.531683, 39.709205], [4.55253, 3.902634, 24.336425], [4.55311, 3.875163, 32.464934], [4.549116, 3.876205, 40.627207], [4.558013, 3.962361, 0.059793], [0.630472, 0.109517, 25.933924], [0.628082, 0.161995, 34.049928], [0.637899, 0.166916, 42.188107], [2.223065, 3.066891, 25.929543], [2.174918, 2.964995, 34.049928], [2.168456, 2.95748, 42.19497], [1.069989, 1.743595, 28.400414], [1.05289, 1.730837, 36.546279], [1.214442, 1.593588, 44.796848], [3.853544, 1.08176, 27.502569], [3.85589, 1.072163, 35.634922], [3.906829, 1.083741, 43.763496], [1.764814, 4.549599, 28.373567], [1.75011, 4.533837, 36.546279], [1.754519, 4.519224, 44.639262], [4.508677, 3.931533, 27.448469], [4.55311, 3.875163, 35.634922], [4.603247, 3.844035, 43.842156], [5.292136, 5.606621, 21.782568], [4.983984, 5.45237, 29.98029], [4.977918, 5.444005, 38.131273], [5.158189, 5.388642, 46.284204], [3.447249, 2.654341, 29.986839], [3.431082, 2.641005, 38.131273], [3.354966, 2.702571, 46.233325], [0.121374, -0.018386, 23.885262], [0.0, 0.0, 32.009255], [-0.001901, 0.003955, 40.162452], [2.7952, 2.837365, 23.876411], [2.803, 2.803, 32.009255], [2.794056, 2.80195, 40.166375], [2.807608, 2.843085, -0.086722], [-0.009682, 0.014175, 27.945079], [0.0, 0.0, 36.090601], [0.020724, 0.010778, 44.223907], [2.847926, 2.807082, 27.972829], [2.803, 2.803, 36.090601], [2.788671, 2.797087, 44.229912], [2.870408, 5.33838, 25.916949], [2.855316, 5.402424, 34.049928], [2.848623, 5.409129, 42.217117], [5.644689, 2.60955, 25.840944], [5.553684, 2.599424, 34.049928], [5.532638, 2.610245, 42.195726], [3.070899, 0.274981, 21.941002], [2.756269, 0.205883, 29.962773], [2.750684, 0.203576, 38.131273], [2.588351, 0.248615, 46.239797], [0.076365, 3.009377, 29.980612], [0.052316, 3.006576, 38.131273], [-0.08714, 3.144403, 46.383229]]}}, "run_times": ["r²SCAN relaxation of a strained layer in the DFT code, 4 runs (20 atoms): 27 to 76 s each on 16 vCPUs (AMD EPYC, Intel Xeon).", "r²SCAN bands and permittivity of a strained layer in the DFT code, 2 runs (20 atoms): 68 to 91 s each on 16 vCPUs (AMD EPYC, Intel Xeon).", "r²SCAN, HSE06, dielectric-dependent hybrid and spin–orbit levels of a strained layer in the DFT code, 2 runs (20 atoms): 168 to 197 s each on 16 vCPUs (AMD EPYC, Intel Xeon).", "r²SCAN relaxation of the superlattice (120 atoms): 294 s on 16 vCPUs (AMD EPYC)."]}